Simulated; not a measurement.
{"material": "amorphous Si₅₅Al₄₅ oxynitride with 37% N", "family": "silicate glasses and oxynitrides", "design": {"base": "Si", "second": "Al", "second_percent": 45, "third": null, "third_percent": 0, "fourth": null, "fourth_percent": 0, "nitrogen": 37}, "nominal_atomic_percent": {"Al": 18.02, "N": 22.19, "O": 37.78, "Si": 22.02}, "method": "One cell of this glass, which learned potentials quenched from the melt and DFT then relaxed. One cell's values scatter about the glass's. Springs kept the hot anions from pairing. So fast a quench leaves more disorder than a real glass has, and the composition may really crystallise or unmix. VASP then calculated the cells in r²SCAN+rVV10 at one k-point, without spin. A cell counts as relaxed if no force is over 0.15 eV/Å. A learned potential proposes how the ions follow a strain or a field, and directions in which it slides are pinned. That can leave one cell's modulus a fifth too high. The moduli are Voigt's averages, an upper bound. Neighbours are counted within 1.32 times the cation's usual distance to its three nearest anions, and their means are over the cations. The mean bond length averages each kind of bond's median. The formation energy is from the elements' crystals and molecules, whose runs had their own cutoff and k-meshes, with no correction. The electrons' responses are plain r²SCAN's. The spectrum is of independent electrons on a finer mesh, with the empty bands raised by HSE06's shift. Tauc's line is fitted where α is 30,000 to 200,000 per cm, and no gap is given where it ends well below the cells' lowest transitions. The index is at 633 nm, from ε∞ in a finite field, with that spectrum's dispersion.", "check_against_measurements": {"summary": "Against measurements on dense films and bulk glasses of oxides and oxynitrides, this method's mean error, and its root-mean-square error in a change, were: density 1% low and 5% (45 cases); Young's modulus 18% low and 21% (29 cases); index 1% high and 3% (34 cases); dielectric constant κ 3% low and 37% (76 cases); Tauc gap 13% low and 23% (31 cases, and 1 with no value). Over amorphous materials of all sorts, they were 1% high and 2% for 50 bond lengths, and 1% high and 13% for 53 coordination numbers. No formation energy or thermal conductivity was compared.", "properties": {"density": {"bar": "met", "least_change_taken_as_resolved": "12%"}, "Young's modulus": {"bar": "missed, with an error in a change of 21% (23% among films), against a bar of 11% and 64% for predicting no change", "least_change_taken_as_resolved": "26%"}, "refractive index": {"bar": "missed, with an error in a change of 4.1% among films, against a bar of 3.5% and 19% for predicting no change", "least_change_taken_as_resolved": "7%"}, "dielectric constant κ": {"bar": "missed, with an error in a change of 37% (45% among films), against a bar of 15% and 90% for predicting no change", "least_change_taken_as_resolved": "45%"}, "Tauc gap": {"bar": "missed, with an error in a change of 23%, against a bar of 9% and 39% for predicting no change", "least_change_taken_as_resolved": "26%"}, "mean bond length": {"bar": "missed, with an error in a change of 2.7% among films, against a bar of 2% and 22% for predicting no change", "least_change_taken_as_resolved": "4%"}, "mean coordination number": {"bar": "missed, with an error in a change of 13% (15% among films), against a bar of 10% and 69% for predicting no change", "least_change_taken_as_resolved": "17%"}}}, "atoms_in_the_cell": {"Al": 18, "N": 22, "O": 38, "Si": 22}, "density_g_per_cm3": 2.949, "youngs_modulus_gpa": 180.359, "mean_coordination": 4.2, "mean_bond_length_angstrom": 1.753, "formation_energy_ev_per_atom": -2.311, "static_dielectric_constant": 7.228, "refractive_index": 1.768, "tauc_gap_ev": 5.824, "bulk_modulus_gpa": 135.982, "shear_modulus_gpa": 70.511, "electronic_dielectric_constant": 3.068, "hse06_gap_between_levels_at_gamma_ev": 4.801, "failures": [], "structure_from_the_learned_potential": {"cubic_cell_side_angstrom": 10.449, "positions_angstrom": {"Al": [[8.058, 9.431, 8.288], [9.378, 6.538, 2.043], [4.942, 9.926, 7.879], [0.927, 4.339, 2.845], [2.889, 6.555, 3.873], [4.108, 8.027, 0.964], [4.912, 1.904, 5.372], [9.869, 8.113, 10.308], [4.951, 10.016, 2.751], [8.176, 6.192, 6.839], [9.064, 2.541, 3.875], [5.351, 3.115, 10.206], [10.226, 7.849, 7.197], [1.764, 10.189, 1.77], [10.16, 6.735, 4.678], [7.266, 0.519, 4.604], [5.507, 5.057, 4.864], [10.076, 0.506, 0.015]], "N": [[1.278, 0.029, 3.598], [0.637, 8.934, 1.085], [2.788, 7.592, 10.213], [8.161, 7.175, 0.406], [10.236, 6.059, 6.561], [1.548, 1.065, 0.372], [1.203, 3.95, 1.054], [6.73, 4.834, 6.345], [7.838, 2.669, 2.523], [3.608, 2.587, 0.071], [1.436, 5.42, 8.926], [6.69, 2.036, 5.449], [6.433, 9.722, 8.852], [2.356, 4.806, 3.819], [2.09, 2.365, 5.385], [9.392, 4.546, 9.698], [10.358, 9.015, 5.761], [6.601, 4.22, 0.483], [4.122, 0.088, 9.427], [0.31, 6.466, 0.755], [5.763, 9.212, 1.077], [4.234, 6.363, 5.142]], "O": [[8.153, 3.059, 7.672], [0.308, 2.692, 3.437], [0.338, 3.401, 7.545], [2.295, 4.652, 6.573], [5.37, 6.776, 0.85], [0.574, 7.895, 8.752], [8.412, 5.115, 1.707], [8.344, 0.055, 6.954], [8.811, 0.533, 1.257], [9.333, 7.863, 3.309], [6.624, 0.425, 2.892], [7.36, 9.248, 4.831], [2.571, 2.173, 2.625], [6.896, 7.535, 2.815], [7.29, 5.61, 8.689], [10.228, 5.555, 3.363], [0.268, 0.991, 6.649], [9.34, 9.613, 9.498], [2.803, 7.203, 2.199], [6.217, 4.72, 3.325], [4.346, 0.723, 4.158], [4.696, 8.842, 4.067], [2.333, 1.694, 8.144], [4.627, 0.502, 6.475], [5.386, 3.604, 8.515], [9.726, 1.823, 9.389], [4.393, 3.604, 5.281], [2.63, 7.268, 7.364], [8.214, 6.783, 5.122], [1.432, 7.567, 4.39], [9.051, 0.853, 4.587], [8.497, 7.804, 7.631], [4.906, 6.183, 7.803], [2.596, 9.57, 5.658], [6.278, 1.366, 0.425], [3.454, 9.695, 1.775], [8.867, 3.611, 5.212], [4.699, 8.606, 6.664]], "Si": [[9.584, 0.074, 5.977], [1.628, 7.547, 1.043], [2.221, 2.6, 1.052], [1.594, 1.668, 3.853], [2.932, 1.256, 9.636], [7.588, 3.281, 6.14], [0.926, 5.014, 7.35], [9.393, 3.164, 8.676], [4.114, 7.039, 6.666], [5.965, 4.963, 7.921], [6.654, 7.694, 1.182], [0.516, 4.989, 10.34], [2.772, 3.973, 5.173], [7.841, 7.965, 4.039], [7.875, 5.324, 10.334], [1.365, 2.084, 6.932], [2.031, 7.051, 8.864], [7.124, 4.158, 2.122], [5.671, 10.306, 10.212], [1.305, 9.198, 4.76], [7.461, 1.252, 1.698], [4.166, 9.767, 5.289]]}}, "structure_relaxed_by_dft": {"cubic_cell_side_angstrom": 10.439, "positions_angstrom": {"Al": [[8.047, 9.42, 8.281], [9.369, 6.535, 2.042], [4.936, 9.92, 7.879], [0.923, 4.335, 2.851], [2.896, 6.555, 3.867], [4.109, 8.02, 0.963], [4.903, 1.905, 5.384], [9.857, 8.102, 10.295], [4.943, 10.008, 2.749], [8.166, 6.181, 6.838], [9.057, 2.538, 3.872], [5.343, 3.109, 10.184], [10.212, 7.845, 7.193], [1.767, 10.189, 1.769], [10.145, 6.723, 4.674], [7.252, 0.516, 4.597], [5.504, 5.043, 4.853], [10.07, 0.493, 0.016]], "N": [[1.272, 0.027, 3.593], [0.635, 8.943, 1.074], [2.787, 7.595, 10.201], [8.155, 7.173, 0.393], [10.223, 6.051, 6.555], [1.546, 1.071, 0.375], [1.2, 3.945, 1.065], [6.727, 4.828, 6.337], [7.843, 2.667, 2.508], [3.602, 2.593, 0.069], [1.445, 5.407, 8.921], [6.683, 2.034, 5.441], [6.425, 9.707, 8.852], [2.362, 4.805, 3.807], [2.094, 2.364, 5.383], [9.39, 4.546, 9.682], [10.342, 9.004, 5.754], [6.597, 4.216, 0.47], [4.114, 0.092, 9.419], [0.31, 6.47, 0.75], [5.759, 9.203, 1.086], [4.235, 6.348, 5.143]], "O": [[8.14, 3.047, 7.673], [0.31, 2.687, 3.437], [0.336, 3.398, 7.54], [2.287, 4.644, 6.565], [5.366, 6.764, 0.845], [0.57, 7.873, 8.745], [8.401, 5.119, 1.693], [8.324, 0.054, 6.944], [8.792, 0.515, 1.248], [9.331, 7.858, 3.304], [6.607, 0.432, 2.891], [7.351, 9.238, 4.824], [2.578, 2.167, 2.624], [6.896, 7.521, 2.807], [7.298, 5.602, 8.671], [10.208, 5.544, 3.361], [0.26, 0.994, 6.634], [9.338, 9.601, 9.477], [2.803, 7.212, 2.198], [6.214, 4.708, 3.318], [4.344, 0.725, 4.161], [4.68, 8.828, 4.06], [2.315, 1.693, 8.146], [4.612, 0.51, 6.482], [5.379, 3.593, 8.492], [9.737, 1.819, 9.383], [4.394, 3.603, 5.279], [2.628, 7.248, 7.349], [8.209, 6.774, 5.118], [1.428, 7.554, 4.39], [9.037, 0.848, 4.572], [8.481, 7.797, 7.619], [4.916, 6.191, 7.805], [2.586, 9.562, 5.661], [6.257, 1.37, 0.428], [3.454, 9.694, 1.766], [8.867, 3.6, 5.217], [4.695, 8.603, 6.659]], "Si": [[9.565, 0.074, 5.969], [1.624, 7.555, 1.042], [2.223, 2.602, 1.055], [1.598, 1.666, 3.852], [2.925, 1.258, 9.631], [7.579, 3.271, 6.138], [0.924, 5.012, 7.347], [9.383, 3.156, 8.673], [4.119, 7.033, 6.66], [5.963, 4.958, 7.912], [6.651, 7.685, 1.174], [0.524, 4.983, 10.338], [2.775, 3.975, 5.164], [7.835, 7.955, 4.033], [7.874, 5.318, 10.321], [1.36, 2.084, 6.924], [2.037, 7.039, 8.855], [7.12, 4.152, 2.109], [5.657, 10.291, 10.206], [1.299, 9.189, 4.757], [7.451, 1.25, 1.694], [4.158, 9.764, 5.286]]}}, "run_times": ["melt and quench on the learned potential PET-MAD-S 1.6 (with VASP's single points, to correct its pressure), 6 runs (97 to 100 atoms): 5,680 to 7,427 s each on 4 vCPUs (AMD EPYC).", "r²SCAN+rVV10 relaxation in VASP, 6 runs (97 to 100 atoms): 179 to 293 s each on 16 vCPUs (AMD EPYC, Intel Xeon).", "r²SCAN response to a field in VASP, 4 runs (97 to 100 atoms): 392 to 1,063 s each on 16 vCPUs (AMD EPYC, Intel Xeon).", "r²SCAN+rVV10 force constants in VASP, 4 runs (97 to 100 atoms): 350 to 549 s each on 16 vCPUs (AMD EPYC, Intel Xeon).", "r²SCAN+rVV10 elastic constants in VASP, 6 runs (97 to 100 atoms): 490 to 893 s each on 16 vCPUs (AMD EPYC, Intel Xeon).", "HSE06 levels in VASP, 4 runs (97 to 100 atoms): 78 to 335 s each on 16 vCPUs (AMD EPYC, Intel Xeon).", "r²SCAN optical spectrum in VASP, 4 runs (97 to 100 atoms): 402 to 562 s each on 16 vCPUs (AMD EPYC)."]}